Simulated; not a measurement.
{"material": "amorphous SiO₂/largely crystalline HfO₂ with an oxide layer of 75% Ba and 25% V", "family": "dipole layers between amorphous silica and largely crystalline hafnia", "design": {"dopant": "V", "codopant": "Ba", "share": 75}, "added_cations_1e14_per_cm2": {"Ba": 5.44, "V": 1.81}, "method": "Learned potentials made this structure. NEP89 quenched the two films, and PET-MAD relaxed them, and then, with every mass set to 25 u, melted the middle of the stack at 5000 K, held it at 3200 K for 4.5 ps, cooled it to 1400 K in 9 ps and then to 100 K, and relaxed it. r²SCAN at 500 eV (PAW, Γ point, dipole correction) then relaxed it for up to 12 steps, towards 0.12 eV/Å. Atoms tagged 0 stayed where the potentials put them, and those tagged 2 moved as one body. The undoped stacks' and crystalline oxides' values were calculated beforehand in the DFT code, with the same PAW files. A threshold shift is the vacuum step of a blank, which is the same stack with a layer of HfO₂, less this stack's.", "check_against_measurements": "This method missed its check: for six elements, differences between mean shifts were 0.32 V off, where 0.25 was allowed and predicting no change gives 0.44. That supports a large change's direction, and not its size. The other quantities are unchecked. No measured shift was compared for Ba. No measured shift was compared for V.", "limits": "There is no silicon channel, gate metal or fixed charge, and the layer was put at the interface by hand. The potentials have no explicit long-range electrostatics. PET-MAD's energies favour large dipoles more than r²SCAN's do, so it probably exaggerates differences between layers. The slab's free faces can set its gap. The melt's height is fixed by an assumed volume for each oxide, which the added thickness mostly repeats.", "note": "This is one small glass. Its step scatters from glass to glass by 0.6 to 1.2 V, depending on the layer, so only the mean of many is a prediction. A state's shares are as the DFT code divides it among the atoms, and another division would give other shares.", "zero_of_the_shifts": "The blank only adds HfO₂ to HfO₂, which should shift nothing, yet its vacuum step lies 0.26 ± 0.05 V from that of the stack with no layer, for an unknown cause. So the zero of these shifts is unsure by about that much, and those from the blank were mostly more negative than the measured ones.", "threshold_shift_of_all_cells_V": {"mean": -1.229, "standard_error": 0.091, "cells": 128, "mean_from_the_stack_with_no_layer": -0.965}, "r2SCAN": {"vacuum_step_hafnia_less_silica_eV": -0.092, "slab_gap_eV": 1.798, "highest_filled_state_shares": {"Si": 0.01, "O": 0.92, "Hf": 0.04, "Ba": 0.03, "V": 0.0}, "lowest_empty_state_shares": {"Si": 0.02, "O": 0.26, "Hf": 0.01, "Ba": 0.01, "V": 0.71}, "threshold_shift_V": -1.387, "largest_force_left_eV_per_angstrom": 0.232, "dopants": {"Ba": {"effective_coordination_number": 5.79, "oxygen_bond_angstrom": 2.744, "share_of_its_oxygens_on_Si": 0.43, "share_of_its_oxygens_on_Hf": 0.54}, "V": {"effective_coordination_number": 3.61, "oxygen_bond_angstrom": 1.727, "share_of_its_oxygens_on_Si": 0.33, "share_of_its_oxygens_on_Hf": 0.44}}, "Si_O_Si_bridges": 44, "oxygens_on_one_Si": 8, "O_O_bonds": 0}, "structure_from_the_learned_potentials": {"cell_angstrom": [10.5, 10.5, 30.0], "elements": "Si O Si O O O O O O Si O O Si O O O Si O O O Si O O O Si O O O O O Si O Si Si Si Si Si Si O O O O O Si Si O O O Si O O Si O Si Si O O Si O Si O O O O Si O O O O O Si O O Hf O O O O O O O O Hf Hf O Hf O O Hf O O O O O O O O O Hf Hf Hf Hf Hf Hf Hf O Hf O O O O O Hf Hf Hf Hf O O O Hf O O O Hf O O O Hf O O O O O Hf Hf O O O O Hf O Hf O O O O O Ba O O Ba O O Ba Ba V O V O O O Ba Ba", "tags": "0010100110000100011111110000010100001110001101101101011001100100011011102112212211121121212121122212121112211112112122112222112222121221121212211111111111111111111", "positions_angstrom": [[4.132, 8.754, 5.994], [2.688, 8.373, 5.292], [9.576, 9.425, 12.102], [7.721, 10.191, 6.356], [5.985, 8.445, 10.561], [3.812, 10.216, 6.602], [1.936, 1.716, 6.113], [4.267, 2.523, 10.28], [4.017, 1.117, 12.902], [5.612, 3.394, 6.706], [0.353, 2.418, 8.202], [10.269, 0.332, 6.709], [8.254, 7.881, 8.53], [9.693, 2.785, 10.367], [8.756, 3.938, 7.965], [3.432, 5.638, 8.412], [9.342, 2.672, 8.796], [2.484, 0.739, 10.887], [1.632, 7.569, 12.76], [6.815, 2.693, 10.689], [4.506, 8.949, 10.437], [5.287, 4.868, 10.683], [8.623, 2.78, 12.68], [1.532, 6.479, 10.217], [0.407, 1.832, 6.664], [3.043, 1.366, 8.382], [9.001, 9.326, 8.512], [4.945, 4.82, 6.283], [0.233, 7.231, 5.614], [10.479, 8.533, 11.073], [9.237, 6.753, 6.052], [3.579, 7.935, 9.637], [8.638, 3.799, 6.338], [2.546, 6.866, 9.037], [3.883, 5.871, 6.858], [1.753, 7.31, 6.14], [0.666, 7.102, 11.519], [7.048, 2.617, 12.302], [4.687, 10.386, 9.697], [9.83, 2.774, 5.837], [2.514, 5.866, 5.962], [5.71, 3.415, 8.31], [0.734, 2.611, 12.571], [3.026, 0.04, 12.287], [7.04, 8.724, 6.136], [6.375, 3.898, 13.023], [10.122, 9.086, 13.63], [8.46, 1.379, 8.318], [5.571, 3.496, 9.948], [9.653, 0.505, 11.78], [4.424, 7.41, 6.882], [7.218, 7.729, 11.252], [5.634, 8.903, 5.332], [1.25, 8.754, 13.824], [9.895, 2.124, 11.884], [9.16, 6.843, 7.675], [8.917, 5.226, 5.625], [3.659, 1.104, 9.815], [8.112, 7.245, 9.986], [3.354, 1.25, 6.814], [6.888, 8.104, 7.658], [10.267, 5.89, 11.945], [7.098, 3.296, 6.041], [4.581, 2.198, 6.302], [8.854, 0.055, 7.468], [5.585, 5.904, 14.321], [6.553, 1.32, 13.076], [1.863, 7.658, 7.759], [6.732, 6.542, 12.186], [3.82, 9.192, 11.877], [5.24, 1.013, 14.042], [8.114, 7.74, 5.39], [9.086, 1.51, 24.653], [6.987, 1.516, 19.01], [7.859, 8.514, 21.116], [6.277, 1.508, 24.704], [9.087, 5.013, 24.651], [2.549, 2.731, 18.965], [1.347, 3.259, 22.892], [3.842, 8.509, 24.654], [5.029, 8.194, 20.356], [1.573, 1.498, 16.845], [6.036, 6.736, 16.303], [10.381, 10.257, 24.28], [7.727, 6.764, 19.184], [3.715, 3.315, 20.466], [3.837, 1.515, 24.649], [10.198, 5.217, 20.034], [7.714, 1.51, 23.181], [6.817, 1.134, 17.17], [3.878, 6.758, 22.695], [2.911, 9.968, 18.888], [9.093, 8.511, 24.654], [5.532, 2.918, 19.594], [4.888, 5.282, 20.108], [3.834, 5.013, 24.655], [6.276, 5.008, 24.705], [3.872, 3.266, 22.695], [6.639, 4.799, 19.348], [5.131, 6.759, 24.28], [6.735, 8.703, 19.388], [2.466, 5.011, 23.178], [9.46, 3.346, 20.506], [9.126, 6.788, 20.647], [3.569, 6.72, 20.501], [6.597, 3.26, 22.891], [10.384, 6.76, 24.276], [0.453, 7.758, 17.644], [2.632, 7.062, 18.769], [8.038, 1.525, 20.98], [0.405, 0.093, 18.929], [9.123, 3.258, 22.697], [2.142, 6.955, 16.64], [1.313, 8.723, 19.136], [7.714, 5.01, 23.18], [3.928, 10.102, 20.561], [9.126, 10.258, 22.696], [1.027, 5.01, 24.702], [5.577, 10.093, 14.693], [9.511, 0.016, 20.578], [1.027, 1.508, 24.708], [6.283, 8.511, 24.706], [6.6, 10.259, 22.888], [5.126, 3.26, 24.278], [1.327, 5.31, 16.063], [5.62, 0.063, 19.587], [6.602, 6.761, 22.894], [5.134, 10.258, 24.279], [1.35, 10.26, 22.892], [3.877, 10.256, 22.697], [10.33, 8.477, 20.478], [9.127, 6.761, 22.694], [6.418, 5.188, 17.425], [2.469, 8.511, 23.18], [2.463, 1.51, 23.181], [3.183, 1.448, 21.097], [2.596, 4.967, 21.077], [1.353, 6.761, 22.886], [7.86, 4.978, 21.092], [10.377, 3.258, 24.28], [8.181, 10.204, 19.063], [7.719, 8.51, 23.181], [1.034, 8.508, 24.703], [2.533, 8.528, 21.047], [1.675, 8.403, 15.294], [1.878, 10.179, 13.334], [8.062, 3.352, 19.001], [4.386, 0.137, 16.889], [4.048, 7.002, 16.258], [7.898, 7.011, 15.603], [2.442, 3.219, 14.878], [4.682, 2.076, 15.104], [0.091, 1.734, 20.773], [8.601, 5.499, 13.705], [9.576, 5.428, 17.364], [1.152, 1.773, 18.422], [3.71, 4.905, 12.803], [5.329, 5.308, 12.77], [10.436, 2.923, 18.397], [6.254, 8.431, 17.453], [8.067, 8.842, 12.095], [2.052, 3.946, 10.916], [8.004, 9.738, 15.827]]}, "structure_after_r2SCAN": {"cell_angstrom": [10.5, 10.5, 30.0], "elements": "Si O Si O O O O O O Si O O Si O O O Si O O O Si O O O Si O O O O O Si O Si Si Si Si Si Si O O O O O Si Si O O O Si O O Si O Si Si O O Si O Si O O O O Si O O O O O Si O O Hf O O O O O O O O Hf Hf O Hf O O Hf O O O O O O O O O Hf Hf Hf Hf Hf Hf Hf O Hf O O O O O Hf Hf Hf Hf O O O Hf O O O Hf O O O Hf O O O O O Hf Hf O O O O Hf O Hf O O O O O Ba O O Ba O O Ba Ba V O V O O O Ba Ba", "tags": "0010100110000100011111110000010100001110001101101101011001100100011011102112212211121121212121122212121112211112112122112222112222121221121212211111111111111111111", "positions_angstrom": [[4.132, 8.754, 5.994], [2.688, 8.373, 5.292], [9.52, 9.325, 12.127], [7.721, 10.191, 6.356], [5.916, 8.375, 10.639], [3.812, 10.216, 6.602], [1.936, 1.716, 6.113], [4.15, 2.562, 10.255], [3.88, 1.131, 12.837], [5.612, 3.394, 6.706], [0.353, 2.418, 8.202], [10.269, 0.332, 6.709], [8.254, 7.881, 8.53], [9.603, 2.72, 10.382], [8.756, 3.938, 7.965], [3.432, 5.638, 8.412], [9.342, 2.672, 8.796], [2.384, 0.692, 10.85], [1.583, 7.457, 12.769], [6.635, 2.634, 10.807], [4.468, 8.946, 10.466], [5.291, 4.899, 10.623], [8.479, 2.672, 12.7], [1.538, 6.46, 10.206], [0.407, 1.832, 6.664], [3.043, 1.366, 8.382], [9.001, 9.326, 8.512], [4.945, 4.82, 6.283], [0.233, 7.231, 5.614], [10.434, 8.452, 11.085], [9.237, 6.753, 6.052], [3.568, 7.958, 9.604], [8.638, 3.799, 6.338], [2.546, 6.866, 9.037], [3.883, 5.871, 6.858], [1.753, 7.31, 6.14], [0.636, 7.021, 11.502], [6.875, 2.587, 12.426], [4.673, 10.407, 9.768], [9.83, 2.774, 5.837], [2.514, 5.866, 5.962], [5.71, 3.415, 8.31], [0.597, 2.527, 12.576], [2.908, 0.01, 12.277], [7.04, 8.724, 6.136], [6.29, 3.939, 13.131], [10.07, 8.936, 13.636], [8.46, 1.379, 8.318], [5.494, 3.476, 9.952], [9.554, 0.406, 11.79], [4.424, 7.41, 6.882], [7.169, 7.631, 11.273], [5.634, 8.903, 5.332], [1.193, 8.635, 13.837], [9.759, 2.027, 11.911], [9.16, 6.843, 7.675], [8.917, 5.226, 5.625], [3.604, 1.1, 9.84], [8.063, 7.237, 9.968], [3.354, 1.25, 6.814], [6.888, 8.104, 7.658], [10.263, 5.764, 11.854], [7.098, 3.296, 6.041], [4.581, 2.198, 6.302], [8.854, 0.055, 7.468], [5.038, 6.118, 14.013], [6.357, 1.355, 13.292], [1.863, 7.658, 7.759], [6.777, 6.4, 12.176], [3.71, 9.165, 11.867], [4.967, 0.945, 14.104], [8.114, 7.74, 5.39], [8.2, 1.039, 24.526], [6.124, 1.042, 18.939], [6.979, 8.039, 20.986], [5.391, 1.036, 24.577], [8.201, 4.541, 24.524], [1.745, 2.314, 18.794], [0.461, 2.788, 22.765], [2.957, 8.037, 24.528], [4.158, 7.73, 20.246], [0.818, 1.102, 16.656], [5.33, 6.251, 16.167], [9.496, 9.786, 24.153], [6.875, 6.314, 19.046], [2.856, 2.86, 20.336], [2.952, 1.044, 24.522], [9.336, 4.749, 19.942], [6.829, 1.038, 23.054], [6.036, 0.673, 17.102], [2.992, 6.287, 22.568], [2.082, 9.544, 18.706], [8.207, 8.04, 24.527], [4.684, 2.462, 19.488], [4.002, 4.839, 19.87], [2.948, 4.541, 24.528], [5.39, 4.537, 24.578], [2.986, 2.795, 22.568], [5.786, 4.314, 19.212], [4.246, 6.288, 24.153], [5.85, 8.217, 19.27], [1.58, 4.539, 23.052], [8.601, 2.868, 20.418], [8.248, 6.327, 20.53], [2.705, 6.253, 20.371], [5.712, 2.788, 22.764], [9.498, 6.288, 24.149], [-0.269, 7.448, 17.334], [1.808, 6.61, 18.593], [7.164, 1.023, 20.862], [-0.443, -0.323, 18.769], [8.238, 2.787, 22.57], [1.466, 6.54, 16.499], [0.467, 8.313, 18.927], [6.828, 4.538, 23.053], [3.045, 9.644, 20.418], [8.24, 9.786, 22.569], [0.142, 4.539, 24.575], [5.155, 9.938, 14.585], [8.651, -0.466, 20.461], [0.141, 1.037, 24.581], [5.398, 8.04, 24.579], [5.715, 9.787, 22.761], [4.241, 2.788, 24.151], [0.415, 5.126, 15.718], [4.752, -0.417, 19.458], [5.716, 6.289, 22.767], [4.248, 9.786, 24.152], [0.465, 9.788, 22.765], [2.991, 9.785, 22.57], [9.455, 7.991, 20.243], [8.241, 6.29, 22.567], [5.708, 4.686, 17.279], [1.584, 8.039, 23.053], [1.577, 1.039, 23.054], [2.298, 0.984, 20.95], [1.74, 4.506, 20.943], [0.467, 6.29, 22.759], [6.971, 4.524, 20.958], [9.492, 2.787, 24.154], [7.319, 9.695, 18.94], [6.833, 8.038, 23.054], [0.148, 8.037, 24.576], [1.651, 8.074, 20.883], [1.617, 8.22, 15.306], [1.821, 10.072, 13.374], [7.229, 2.864, 18.906], [3.578, -0.243, 16.662], [3.27, 5.853, 16.095], [7.254, 6.515, 15.653], [2.273, 3.326, 14.876], [4.307, 1.922, 15.181], [-0.802, 1.247, 20.694], [8.648, 5.419, 13.728], [8.767, 4.922, 17.298], [0.371, 1.321, 18.223], [3.619, 4.516, 12.595], [5.148, 5.215, 12.616], [9.632, 2.444, 18.245], [5.314, 7.917, 17.3], [8.015, 8.749, 12.118], [1.778, 3.834, 10.817], [7.361, 9.319, 15.958]]}, "run_times": ["melt and quench of 2 cells with the learned potential PET-MAD, 64 runs (163 atoms): 2,195 to 5,053 s each on 4 vCPUs (AMD EPYC, Intel Xeon).", "r²SCAN relaxation, 128 runs (163 atoms): 127 to 901 s each on 16 vCPUs (AMD EPYC, Intel Xeon).", "HSE06 single point, 4 runs (163 atoms): 440 to 866 s each on 16 vCPUs (AMD EPYC, Intel Xeon)."]}